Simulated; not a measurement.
{"step": "SiCl2F* → SiCl2* + F*", "face": "C54-TiSi₂(111)", "about": "Part of a network of reactions for the thermal atomic layer deposition of TiSi2 on itself. The slab was cut from the crystal at rev-vdW-DF2's lattice (a = 4.805, b = 8.267, c = 8.541 Å), and is 6.9 Å thick, with its lowest 42% of atoms held and Si outermost. In rev-vdW-DF2 it had the lowest surface energy of 26 endings of 9 low-index faces that aren't polar, each in its smallest cell, at chemical potentials midway between those of the film's equilibria with its two neighbouring solids. In rev-vdW-DF2's tests of this slab with Cl, CO and an adatom, a finer k-mesh than the energies' moved an energy of adsorption by up to 0.01 eV (1.1%), a wider cell (where the site was the same) by 0.006 eV (0.5%), and more held layers by 0.04 eV (3.5%), where the percentages are of those energies' mean size. The film is taken to be this form of the crystal, though it may grow in another, or be amorphous.", "method": "Plane-wave PAW DFT in our DFT code. rev-vdW-DF2 made the structures and vibrations, from starts that learned potentials proposed, and r²SCAN+rVV10, optB88-vdW and RPBE are single points on those structures. optB88-vdW is close kin to rev-vdW-DF2, so their agreement shows little, and RPBE has no dispersion, so it binds large fragments too weakly. A star marks what is adsorbed. Each fragment is alone in its cell on a clean face, where a film that grows is crowded and rough. Energies are electronic, with no zero-point energy unless they say so. The slab is Ti24Si48, with its lowest 30 atoms held, in a cell of 1.36 nm² by 22.5 Å, with a dipole correction. Its k-mesh is 2×2 shifted for structures and 3×3 for energies, which are extrapolated from a Gaussian smearing of 0.2 eV. Each energy had a search for lower electronic states. rev-vdW-DF2's also tested for a magnet, and the other methods have spin only where it found one. Wavenumbers are with the slab held still, so by the reduced mass the stretch of a bond to one of its atoms is too low, by up to about half where that atom is much the lighter. Reactants and products are each at their lowest found, and apart, from runs that aren't among those timed here. Atoms count as bonded within 1.22 times the sum of their covalent radii plus 0.1 Å, and hollows of different stacking aren't told apart.", "search": "The learned potential PET-MAD began 18 scans and 40 guesses with the bonds half made, and refined the lowest, which it also tried at 24 other places. Another learned potential climbed from 32 copies of the lowest tops. DFT tried 2 of the lowest paths, and a lower one may exist. Moves between sites and conformers are taken to be faster than the step. One calculator jumped between all these structures, which is the likely cause of any warning on its trajectory's energy.", "known_errors": ["Against 15 barriers of small molecules on Ru, Rh, Ir and NiAl, derived from measurements (three are those of functionals that match molecular beams, one of them RPBE), the mean absolute error was 0.41 eV (46% of the mean size) in rev-vdW-DF2, 0.50 (55%) in r²SCAN+rVV10, 0.35 (39%) in optB88-vdW and 0.16 (18%) in RPBE. On average rev-vdW-DF2 put the 7 from the gas 0.56 eV (77%) too low, the 5 splittings on the surface 0.29 eV (31%) too low and the 3 recombinations 0.28 eV (22%) too high. In rev-vdW-DF2, 29 differences between them of over 0.2 eV (0.87 on average) were 58% off, and 86% had the right sign. So rev-vdW-DF2 missed our pass mark (0.2 eV and 25%, with differences under 50% off and 85% right in sign). RPBE met it. Trends between faces are barely tested. No measured case had a halogen, a precursor or a large ligand, or was on Mo or a silicide.", "A random 162 steps were searched again on PET-MAD alone, about three times as hard and from another seed. In rev-vdW-DF2 its top was over 0.1 eV lower (about 14% of a typical barrier) in 24, and that much higher in 11. Only 10 of the lower ones were converged saddles that lead to the products, and those were at most 0.5 eV lower.", "As a test of the program alone, VASP made r²SCAN+rVV10 single points on the same structures for 1099 steps of smaller fragments without spin. Its barriers differed from our DFT code's by a mean 0.004 eV (0.6% of their mean size), and by at most 0.03."], "outcome": "The top is a saddle that was converged on DFT's forces, with a negative curvature along its mode. DFT relaxations from its two sides gave the structures before and after it. Those could stop at 0.05 eV/Å, so either may be a shelf and no true minimum.", "top_above_the_reactants_eV": {"rev-vdW-DF2": 0.44, "r²SCAN+rVV10": 0.5, "optB88-vdW": 0.46, "RPBE": 0.37, "range": "0.13 eV, 29% of their mean size (0.06 eV without RPBE)"}, "reaction_energy_eV": {"rev-vdW-DF2": 0.32, "r²SCAN+rVV10": 0.39, "optB88-vdW": 0.35, "RPBE": 0.2, "range": "0.19 eV, 60% of their mean size (0.07 eV without RPBE)", "signs": "agree"}, "rates": {"about": "By transition-state theory, at kT/h over the highest in free energy of the top and the two sides, with no tunnelling, diffusion or count of equivalent paths. Where two fragments meet, a constant is per site, and is to be multiplied by both coverages. The adsorbate's atoms vibrate harmonically on a rigid slab, with imaginary modes and those under 50 cm⁻¹ raised to that, which understates the entropy of what is loosely bound.", "°C": [200, 300, 400], "forward": {"rev-vdW-DF2_zero_point_change_to_the_top_eV": -0.03, "rev-vdW-DF2_prefactor_over_the_top_at_300_°C_per_s": "3.4e+12", "log10_rate_constant_per_s": {"rev-vdW-DF2": [8.1, 8.9, 9.4], "r²SCAN+rVV10": [7.4, 8.3, 9.0], "optB88-vdW": [7.8, 8.7, 9.3], "RPBE": [8.8, 9.5, 9.9], "range": [1.4, 1.2, 0.9], "range_without_RPBE": [0.7, 0.6, 0.4]}}, "backward": {"rev-vdW-DF2_zero_point_change_to_the_top_eV": -0.01, "rev-vdW-DF2_prefactor_over_the_top_at_300_°C_per_s": "1.7e+12", "log10_rate_constant_per_s": {"rev-vdW-DF2": [11.0, 11.2, 11.4], "r²SCAN+rVV10": [11.1, 11.3, 11.4], "optB88-vdW": [11.0, 11.2, 11.4], "RPBE": [10.5, 10.8, 11.0], "range": [0.6, 0.5, 0.4], "range_without_RPBE": [0.1, 0.1, 0.0]}}}, "in_rev-vdW-DF2": {"apart": {"SiCl2F*": "Si to 1 Si and 1 Ti", "SiCl2*": "Si to 2 Si and 1 Ti", "F*": "F to 1 Si"}, "along_the_path": {"before": {"eV_against_the_top_on_the_structures_mesh": -0.41, "parting_F1–Si2_Å": 1.63, "bonded": "Si to 1 Ti"}, "top": {"eV_against_the_top_on_the_structures_mesh": 0.0, "parting_F1–Si2_Å": 2.16, "bonded": "F to 1 Si; Si to 1 Si and 1 Ti"}, "after": {"eV_against_the_top_on_the_structures_mesh": -0.11, "parting_F1–Si2_Å": 2.96, "bonded": "F to 1 Si; Si to 1 Si and 1 Ti"}}, "at_the_top": {"bonds_to_the_slab_Å": {"F1–Si(s)": [1.75], "Si2–Ti(s)": [2.48], "Si2–Si(s)": [2.67]}, "own_bonds_Å": {"F1–Si2": 2.16, "Si2–Cl3": 2.08, "Si2–Cl4": 2.08}, "bader_charge_e": -0.89, "bader_charges_e": {"F1": -0.88, "Si2": 1.44, "Cl3": -0.72, "Cl4": -0.73}, "work_function_eV": {"clean": 4.68, "with_it": 5.06}, "d_band_centre_of_the_bonded_atoms_when_clean_eV": 1.13, "largest_move_of_a_slab_atom_Å": 0.23, "wavenumbers_cm-1": "131i 32 58 64 106 124 165 208 238 458 495 509", "structure_Å": "F1 0.00 0.00 1.83; Si2 1.23 1.75 1.51; Cl3 2.72 1.05 2.78; Cl4 0.04 2.91 2.77; Si(s) -0.39 0.13 0.13; Ti(s) 1.15 1.91 -0.97"}}, "run_times": ["a search for a fragment's poses with the learned potential PET-MAD (76 atoms): 384 s on 16 vCPUs (AMD EPYC).", "a search for a step's saddles with the learned potential PET-MAD (76 atoms): 409 s on 16 vCPUs (AMD EPYC).", "rev-vdW-DF2 search for a saddle and its ends in our DFT code, with the learned potential PET-MAD choosing the steps (76 atoms): 576 s on 16 vCPUs (AMD EPYC).", "rev-vdW-DF2 relaxation of a slab in our DFT code (72 atoms): 25 s on 16 vCPUs (AMD EPYC).", "rev-vdW-DF2 single point on a slab in our DFT code, with a search for lower electronic states, 3 runs (72 to 76 atoms): 15 to 269 s each on 16 vCPUs (AMD EPYC).", "r²SCAN+rVV10 single point on a slab in our DFT code, with a search for lower electronic states, 2 runs (72 to 76 atoms): 68 to 154 s each on 16 vCPUs (AMD EPYC).", "optB88-vdW single point on a slab in our DFT code, with a search for lower electronic states, 2 runs (72 to 76 atoms): 23 to 31 s each on 16 vCPUs (AMD EPYC).", "RPBE single point on a slab in our DFT code, with a search for lower electronic states, 2 runs (72 to 76 atoms): 31 to 34 s each on 16 vCPUs (AMD EPYC).", "searches for saddles and their ends with a learned potential, and not DFT (76 atoms): 16 s on one shared H100.", "rev-vdW-DF2 force constants of an adsorbate by finite differences in our DFT code (76 atoms): 302 s on 16 vCPUs (AMD EPYC)."]}